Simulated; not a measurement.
{"formula": "AcFePdH6", "space_group": "P-6m2", "property": "relaxed structure and formation energy", "method": {"name": "r²SCAN", "program": "dft", "known_error": "On magnetic metals in our tests, it missed measured formation enthalpies by 0.08 eV per atom and volumes by 2% on average."}, "notes": ["A learned potential took the relaxation's first steps, and DFT finished it. No distortion of lower symmetry was looked for, except any that an order of spins or orbitals brings, so the crystal may be unstable against one.", "The values with spin–orbit coupling rest on a further run, with no atom moved and the spins started along c. All the others leave it out.", "The hull is built from a list of measured and predicted phases of these elements, in the same method. Most of those were relaxed by a learned potential and then loosely by DFT, which in a few left the potential's cell as it was.", "In our tests the cohesive energies of 22 transition metals missed by 0.4 eV per atom on average, and a compound carries its elements' errors in proportion.", "The states at the Fermi level are averaged over about 0.1 eV.", "The formation energy leaves out zero-point energy, which matters with so much hydrogen.", "Our list of phases has no other structure of this formula, so none was compared.", "Actinium has no stable isotope, so this crystal is radioactive.", "r²SCAN can give a metal moments that are too large, or that the real one lacks, and can choose the wrong order.", "r²SCAN puts the magnetic metals Cr, Fe and Co too low in energy beside many of their compounds, so this crystal's energy above the hull may be too high."], "structure": {"cell": {"a": 4.702, "c": 4.682}, "sites": [["Ac", "1a", 0, 0, 0], ["Fe", "1d", "1/3", "2/3", 0.5], ["Pd", "1f", "2/3", "1/3", 0.5], ["H", "6n", 0.4864, 0.5136, 0.2618]], "relaxed_in": "r²SCAN", "before_relaxation": {"source": "a calculated one from the Alexandria database", "space_group": "P-6m2", "cell": {"a": 4.735, "c": 4.528}, "sites": [["Ac", "1a", 0, 0, 0], ["Fe", "1d", "1/3", "2/3", 0.5], ["Pd", "1f", "2/3", "1/3", 0.5], ["H", "6n", 0.4823, 0.5177, 0.257]]}}, "values": {"formation_energy_eV_per_atom": -0.334, "energy_above_hull_meV_per_atom": 37, "cohesive_energy_eV_per_atom": 3.26, "band_gap_eV": 0.0, "states_at_fermi_level_per_eV_per_atom": 0.45, "unenhanced_sommerfeld_coefficient_mJ_per_K2_per_mol_of_atoms": 1.06, "density_g_per_cm3": 7.32, "volume_Å3_per_atom": 9.96, "magnetic_order": "antiferromagnetic", "kind_of_order_is_decided_in_this_method": true, "net_moment_μB_per_formula_unit": 0.0, "formation_energy_with_spin_orbit_eV_per_atom": -0.332, "band_gap_with_spin_orbit_eV": 0.0, "states_at_fermi_level_with_spin_orbit_per_eV_per_atom": 0.37, "dimensions_of_bonding": 3, "is_polar": false, "nearest_neighbours_Å": {"Fe–H": 1.67, "Pd–H": 1.84, "Ac–H": 2.65}, "neighbours": {"Ac": "12 H at 2.65 Å, 6 Pd at 3.58 Å and 6 Fe at 3.58 Å", "Fe": "6 H at 1.67 Å and 3 Pd at 2.71 Å [FeH₆ trigonal prism]", "Pd": "6 H at 1.84 Å, 3 Fe at 2.71 Å and 6 Ac at 3.58 Å [PdH₆ trigonal prism]", "H": "1 Fe at 1.67 Å, 1 Pd at 1.84 Å and 2 Ac at 2.65 Å"}, "lowest_mixture_of_other_formulas": [{"formula": "AcPdH4", "space_group": "Cmcm", "share_of_atoms": 0.667, "formation_energy_eV_per_atom": -0.556, "structure_is_by_analogy": true}, {"formula": "H2", "share_of_atoms": 0.222}, {"formula": "Fe", "share_of_atoms": 0.111}], "energy_above_that_mixture_meV_per_atom": 37}, "notes_on_the_results": {"notes": ["Through its 12 H, Ac shares edges with 6 Ac, 6 Fe and 6 Pd. Through its 6 H, Fe shares edges with 6 Ac and 3 Pd. Through its 6 H, Pd shares edges with 6 Ac and 3 Fe.", "The formation energy is relative to fcc Ac, ferromagnetic bcc Fe, fcc Pd (ferromagnetic in r²SCAN, unlike the real metal; the moments lower that metal by about 10 meV per Pd atom) and H₂ molecules."]}, "run_times": {"relaxation_and_ground_state": ["The learned potential PET-OMat, first guess at the structure, which DFT may not use (9 atoms): 11 s on 4 vCPUs (AMD EPYC).", "r²SCAN single point, 9 runs: from 11 s (9 atoms, 5×5×5 k-mesh, spin-polarised) to 2.7 min (9 atoms, 11×11×11 k-mesh, spin-polarised) on 4 vCPUs (Intel Xeon), summing to 11 min.", "r²SCAN single point, 7 runs (18 atoms, spin-polarised): from 11 s (405 k-points, light settings) to 90 s (256 k-points, light settings) on 16 vCPUs, summing to 4.1 min.", "r²SCAN relaxation, 3 runs (spin-polarised): from 75 s (9 atoms, 8×8×8 k-mesh, 9 steps) to 99 s (18 atoms, 192 k-points, 7 steps) on 16 vCPUs (Intel Xeon), summing to 4.5 min.", "r²SCAN single point with band energies (18 atoms, 726 k-points, bands at 114 k-points, spin-polarised): 66 s on 16 vCPUs (Intel Xeon).", "r²SCAN single point with density of states (18 atoms, 108 k-points, 864-point k-mesh for the density of states, spin-polarised): 7 s on 16 vCPUs (AMD EPYC).", "r²SCAN+SOC single point with density of states (18 atoms, 108 k-points, 864-point k-mesh for the density of states): 2.6 min on 16 vCPUs (Intel Xeon).", "Together these used 4.0 vCPU-hours."]}}